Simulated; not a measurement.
{"formula": "ZrTiNb4", "space_group": "P2/m", "property": "electric field gradients and quadrupole couplings", "method": {"name": "r²SCAN", "program": "dft", "known_error": "In our tests on 74 crystals, 83 quadrupole couplings of various elements lay typically 10% from the measured ones, and within 25% four times in five, though small ones can be far off."}, "notes": ["The gradients are for atoms at rest. Vzz is the tensor's principal value of largest size. A coupling is the size of eQVzz/h, for the isotope's tabulated quadrupole moment Q (Stone, IAEA, INDC(NDS)-0833, 2021). A site's number counts its element's sites in the structure's order."], "caution": "Some of these results are doubtful; see the notes after them.", "structure": {"cell": {"a": 4.65, "b": 4.828, "c": 5.333, "beta": 110.6}, "sites": [["Zr", "1a", 0, 0, 0], ["Ti", "1e", 0.5, 0.5, 0], ["Nb", "2m", 0.3343, 0, 0.6521], ["Nb", "2n", 0.1704, 0.5, 0.3564]], "relaxed_in": "r²SCAN", "starting_structure": "a calculated one from the Alexandria database"}, "values": {"sites": {"Zr": {"Vzz_1e21_V_per_m2": 7.3, "asymmetry": 0.64, "isotope": "91Zr", "quadrupole_coupling_size_MHz": 31.1, "highest_NQR_line_MHz": 8.73}, "Ti": {"Vzz_1e21_V_per_m2": -1.78, "asymmetry": 0.72, "isotope": "49Ti", "quadrupole_coupling_size_MHz": 10.6, "highest_NQR_line_MHz": 2.15}, "Nb1": {"Vzz_1e21_V_per_m2": 9.65, "asymmetry": 0.14, "Vzz_axis": "along its bonds to Nb and Zr", "isotope": "93Nb", "quadrupole_coupling_size_MHz": 74.6, "highest_NQR_line_MHz": 12.4}, "Nb2": {"Vzz_1e21_V_per_m2": 9.19, "asymmetry": 0.15, "Vzz_axis": "towards a neighbouring Ti", "isotope": "93Nb", "quadrupole_coupling_size_MHz": 71.1, "highest_NQR_line_MHz": 11.8}}}, "ground_state": {"method": "r²SCAN", "program": "dft", "energy_above_hull_meV_per_atom": 71, "magnetic_order": "none"}, "notes_on_the_results": {"notes": ["By Löwdin's projections, Nb1's d orbitals hold 4.45 electrons, and dxy + dx²−y² − (dxz + dyz)/2 − dz² is −0.17, with z along the axis of Vzz; Nb2's d orbitals hold 4.46 electrons, and dxy + dx²−y² − (dxz + dyz)/2 − dz² is −0.15, with z along the axis of Vzz. These counts move charge from anions to cations, so they compare only between sites with like neighbours, and to about 0.03 electron. A positive imbalance makes Vzz more positive, but uneven p orbitals, which aren't counted, often outweigh it.", "At Zr and Ti, a coarser mesh of k-points may change the gradient by up to a quarter, or by 0.04 × 10²¹ V/m² where it is small."]}, "run_times": {"this_property": ["r²SCAN single point with electric field gradients, 2 runs (6 atoms): 11 s (1,694 k-points) and 22 s (3,640 k-points) on 16 vCPUs (AMD EPYC).", "r²SCAN single point (6 atoms, 720 k-points): 62 s on 4 vCPUs (Intel Xeon).", "Together these used 13 vCPU-minutes."]}}